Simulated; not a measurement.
{"formula": "Ag2CdSnS4", "space_group": "Pc", "property": "electric field gradients and quadrupole couplings", "method": {"name": "r²SCAN+rVV10", "program": "dft", "known_error": "In our tests on 74 crystals, 83 quadrupole couplings of various elements lay typically 10% from the measured ones, and within 25% four times in five, though small ones can be far off."}, "notes": ["The gradients are for atoms at rest. Vzz is the tensor's principal value of largest size. A coupling is the size of eQVzz/h, for the isotope's tabulated quadrupole moment Q (Stone, IAEA, INDC(NDS)-0833, 2021). A site's number counts its element's sites in the structure's order.", "Spin–orbit coupling is left out, which can move the gradients at and beside Sn. In our tests it moved some heavy elements' by next to nothing, and Bi's in Bi₂Se₃ by over half.", "The remaining notes are on the crystal's structure and ground state.", "r²SCAN+rVV10 puts Cu's and Ag's filled d levels too high, so such a compound's gap is typically 0.6 to 1.1 eV too narrow, and can close."], "caution": "Some of these results are doubtful; see the notes after them.", "structure": {"cell": {"a": 6.73, "b": 7.037, "c": 10.608, "beta": 129.5}, "sites": [["Ag", "2a", 0, 0.1566, 0], ["Ag", "2a", 0.2629, 0.3293, 0.7515], ["Cd", "2a", 0.7474, 0.324, 0.2448], ["Sn", "2a", 0.4981, 0.1742, 0.4981], ["S", "2a", 0.1353, 0.3306, 0.2552], ["S", "2a", 0.3736, 0.1474, 0.9961], ["S", "2a", 0.6271, 0.3324, 0.7421], ["S", "2a", 0.8579, 0.1781, 0.5]], "relaxed_in": "r²SCAN+rVV10", "starting_structure": "a calculated one from the Open Quantum Materials Database"}, "values": {"sites": {"Ag1": {"Vzz_1e21_V_per_m2": 2.3, "asymmetry": 0.28}, "Ag2": {"Vzz_1e21_V_per_m2": 2.63, "asymmetry": 0.54}, "Cd": {"Vzz_1e21_V_per_m2": 1.97, "asymmetry": 0.98}, "Sn": {"Vzz_1e21_V_per_m2": -0.74, "asymmetry": 0.63}, "S1": {"Vzz_1e21_V_per_m2": 10.5, "asymmetry": 0.38, "Vzz_axis": "towards a neighbouring Sn", "isotope": "33S", "quadrupole_coupling_size_MHz": 17.7, "highest_NQR_line_MHz": 9.03}, "S2": {"Vzz_1e21_V_per_m2": 10.8, "asymmetry": 0.29, "Vzz_axis": "towards a neighbouring Sn", "isotope": "33S", "quadrupole_coupling_size_MHz": 18.1, "highest_NQR_line_MHz": 9.18}, "S3": {"Vzz_1e21_V_per_m2": 10.5, "asymmetry": 0.36, "Vzz_axis": "towards a neighbouring Sn", "isotope": "33S", "quadrupole_coupling_size_MHz": 17.7, "highest_NQR_line_MHz": 9.04}, "S4": {"Vzz_1e21_V_per_m2": 11.6, "asymmetry": 0.31, "Vzz_axis": "along a (towards a neighbouring Sn)", "isotope": "33S", "quadrupole_coupling_size_MHz": 19.5, "highest_NQR_line_MHz": 9.92}}}, "ground_state": {"method": "r²SCAN+rVV10", "program": "dft", "energy_above_hull_meV_per_atom": 6, "magnetic_order": "none"}, "notes_on_the_results": {"notes": ["By Löwdin's projections, S2's p orbital along the axis of Vzz holds 1.40 electrons, and the two across it 1.75 each on average; S3's p orbital along the axis of Vzz holds 1.41 electrons, and the two across it 1.75 each on average; S4's p orbital along the axis of Vzz holds 1.40 electrons, and the two across it 1.76 each on average. These counts move charge from anions to cations, so they compare only between sites with like neighbours, and to about 0.03 electron. In our tests such counts followed large changes of a gradient, but not always those of about 10%.", "Where the asymmetry is near 1, Vzz's sign and axis say little."]}, "run_times": {"this_property": ["r²SCAN+rVV10 single point with electric field gradients (16 atoms, 96 k-points): 16 s on 16 vCPUs (AMD EPYC).", "r²SCAN+rVV10 single point (16 atoms, 96 k-points): 28 s on 16 vCPUs (AMD EPYC).", "Together these used 12 vCPU-minutes."]}}